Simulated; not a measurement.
{"formula": "RbMgAsO4·6H2O", "space_group": "Pmn2_1", "property": "piezoelectric response", "method": {"name": "r²SCAN+rVV10, from the Berry phases and stresses of strained cells, the Born charges and the vibrations at Γ, at 0 K, with the response to a field in r²SCAN", "program": "dft", "known_error": "In our tests of r²SCAN on three crystals like wurtzite, d₃₃ was 2 to 20% from the measured one, and a soft crystal's coefficients, or those whose electrons' and atoms' parts largely cancel, can be much further off."}, "notes": ["The remaining notes are on the crystal's structure and ground state.", "The gap in r²SCAN+rVV10 is typically 20 to 30% too narrow, by our tests."], "caution": "Some of these results are doubtful; see the notes after them.", "values": {"largest_longitudinal_e_C_per_m2": null, "largest_longitudinal_d_pC_per_N": null, "largest_shear_d_pC_per_N": null, "size_of_hydrostatic_d_pC_per_N": null, "largest_longitudinal_g_mV_m_per_N": null, "largest_thickness_coupling_k2_percent": null, "largest_shear_thickness_coupling_k2_percent": null, "largest_clamped_film_e31f_C_per_m2": null, "largest_harvesting_figure_GPa": null, "e_C_per_m2": null, "d_pC_per_N": null}, "structure": {"cell": {"a": 6.858, "b": 6.162, "c": 11.398}, "sites": [["Rb", "2a", 0, 0.1627, 0.01], ["Mg", "2a", 0, 0.1069, 0.3526], ["H", "2a", 0, 0.6564, 0.3855], ["H", "2a", 0, 0.7729, 0.5117], ["H", "4b", 0.1153, 0.4863, 0.235], ["H", "4b", 0.1776, 0.6998, 0.9221], ["H", "4b", 0.1773, 0.9076, 0.7052], ["H", "4b", 0.204, 0.2805, 0.5396], ["H", "4b", 0.2409, 0.8541, 0.2194], ["As", "2a", 0, 0.5219, 0.7174], ["O", "2a", 0, 0.4213, 0.2757], ["O", "2a", 0, 0.5493, 0.8642], ["O", "2a", 0, 0.7701, 0.6523], ["O", "2a", 0, 0.7968, 0.4249], ["O", "4b", 0.2037, 0.3916, 0.6723], ["O", "4b", 0.2092, 0.0081, 0.2355], ["O", "4b", 0.2233, 0.2087, 0.4626]], "relaxed_in": "r²SCAN+rVV10", "starting_structure": "a calculated one from the Materials Project"}, "ground_state": {"method": "r²SCAN+rVV10", "program": "dft", "energy_above_hull_meV_per_atom": 0, "magnetic_order": "none"}, "notes_on_the_results": {"notes": ["No reliable coefficients were found. The lowest vibration at Γ has a frequency of 31i cm⁻¹, which is within its error of zero, so the calculation can't tell whether the crystal would distort. That vibration's kinetic energy is 70% O and 14% As."]}, "run_times": {"this_property": ["r²SCAN+rVV10 finite-difference Γ-point phonons with their ground state (50 atoms, 24 k-points): 5.6 min on 16 vCPUs (AMD EPYC).", "r²SCAN DFPT permittivity and Born charges with their ground state (50 atoms, 24 k-points, further k-points of its own for the field's response): 35 s on 16 vCPUs (Intel Xeon).", "Together these used 99 vCPU-minutes."]}}